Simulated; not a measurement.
{"material": "amorphous SiO₂/largely crystalline HfO₂ with an oxide layer of 50% B and 50% V", "family": "dipole layers between amorphous silica and largely crystalline hafnia", "design": {"dopant": "B", "codopant": "V", "share": 50}, "added_cations_1e14_per_cm2": {"B": 3.63, "V": 3.63}, "method": "Learned potentials made this structure. NEP89 quenched the two films, and PET-MAD relaxed them, and then, with every mass set to 25 u, melted the middle of the stack at 5000 K, held it at 3200 K for 4.5 ps, cooled it to 1400 K in 9 ps and then to 100 K, and relaxed it. r²SCAN at 500 eV (PAW, Γ point, dipole correction) then relaxed it for up to 12 steps, towards 0.12 eV/Å. Atoms tagged 0 stayed where the potentials put them, and those tagged 2 moved as one body. The undoped stacks' and crystalline oxides' values were calculated beforehand in the DFT code, with the same PAW files. A threshold shift is the vacuum step of a blank, which is the same stack with a layer of HfO₂, less this stack's.", "check_against_measurements": "This method missed its check: for six elements, differences between mean shifts were 0.32 V off, where 0.25 was allowed and predicting no change gives 0.44. That supports a large change's direction, and not its size. The other quantities are unchecked. No measured shift was compared for B. No measured shift was compared for V.", "limits": "There is no silicon channel, gate metal or fixed charge, and the layer was put at the interface by hand. The potentials have no explicit long-range electrostatics. PET-MAD's energies favour large dipoles more than r²SCAN's do, so it probably exaggerates differences between layers. The slab's free faces can set its gap. The melt's height is fixed by an assumed volume for each oxide, which the added thickness mostly repeats.", "note": "This is one small glass. Its step scatters from glass to glass by 0.6 to 1.2 V, depending on the layer, so only the mean of many is a prediction. A state's shares are as the DFT code divides it among the atoms, and another division would give other shares.", "zero_of_the_shifts": "The blank only adds HfO₂ to HfO₂, which should shift nothing, yet its vacuum step lies 0.26 ± 0.05 V from that of the stack with no layer, for an unknown cause. So the zero of these shifts is unsure by about that much, and those from the blank were mostly more negative than the measured ones. This layer's mean shift is negative from the blank and positive from the stack with no layer, so the calculation doesn't show which way it moves a threshold.", "threshold_shift_of_all_cells_V": {"mean": -0.164, "standard_error": 0.074, "cells": 119, "mean_from_the_stack_with_no_layer": 0.111}, "left_out_of_the_mean_because": "the gap was under 0.2 eV", "r2SCAN": {"vacuum_step_hafnia_less_silica_eV": -2.713, "slab_gap_eV": 0.025, "highest_filled_state_shares": {"O": 0.96, "Si": 0.04, "Hf": 0.0, "V": 0.0, "B": 0.0}, "lowest_empty_state_shares": {"O": 0.24, "Si": 0.0, "Hf": 0.04, "V": 0.72, "B": 0.0}, "threshold_shift_V": 1.423, "largest_force_left_eV_per_angstrom": 0.098, "dopants": {"B": {"effective_coordination_number": 3.13, "oxygen_bond_angstrom": 1.396, "share_of_its_oxygens_on_Si": 0.33, "share_of_its_oxygens_on_Hf": 0.67}, "V": {"effective_coordination_number": 3.81, "oxygen_bond_angstrom": 1.734, "share_of_its_oxygens_on_Si": 0.22, "share_of_its_oxygens_on_Hf": 0.72}}, "Si_O_Si_bridges": 43, "oxygens_on_one_Si": 10, "O_O_bonds": 0}, "structure_from_the_learned_potentials": {"cell_angstrom": [10.5, 10.5, 29.0], "elements": "O Si O Si O O O Si Si Si Si O O O O O O O Si O O O O O O O O Si Si O O O Si Si Si Si O O O O O Si O Si Si O O Si O O O Si Si Si O O Si O O O O O O O O O O Si Si O O Si O O O Hf Hf O O O O Hf Hf O O Hf O O O Hf Hf O Hf O O O O O O Hf Hf Hf O Hf Hf O O O O O O O O O Hf Hf Hf O O O O Hf Hf O O O Hf O O Hf O Hf Hf O Hf O O O O Hf O O O O O O V V O O O O O B O O O O V O V B O O B O O B", "tags": "000111001000100001110011001000101100001100001110000111111100111110111110122111221122221221111121112222111211111111122221222222111121212122122222111111111111111111111111", "positions_angstrom": [[5.39, 8.342, 5.637], [2.246, 3.444, 5.721], [2.34, 6.485, 7.705], [3.568, 9.044, 10.524], [3.003, 5.327, 15.271], [5.898, 0.523, 12.1], [1.194, 2.421, 5.004], [0.856, 8.887, 6.22], [8.069, 4.376, 12.027], [4.861, 2.137, 6.336], [2.404, 6.354, 6.076], [0.125, 1.775, 7.329], [9.467, 9.584, 10.435], [1.341, 10.381, 5.782], [5.27, 7.155, 7.953], [6.27, 3.005, 6.348], [5.158, 4.375, 8.196], [3.321, 3.755, 9.844], [2.037, 0.982, 10.737], [6.364, 8.411, 12.628], [3.773, 2.955, 5.429], [7.704, 4.504, 8.232], [9.312, 10.421, 13.185], [1.099, 2.222, 17.799], [3.962, 6.274, 5.708], [1.108, 8.76, 7.817], [2.442, 8.033, 9.967], [6.443, 4.4, 7.2], [5.823, 9.786, 6.251], [7.312, 9.922, 5.662], [7.5, 0.684, 10.051], [1.628, 7.661, 5.481], [6.233, 6.918, 16.079], [6.344, 6.856, 13.116], [0.986, 2.712, 8.309], [5.941, 8.342, 8.808], [6.418, 5.698, 6.208], [5.719, 9.681, 7.88], [3.201, 0.064, 10.094], [10.419, 8.505, 12.934], [4.353, 1.982, 7.887], [0.433, 1.247, 5.825], [5.031, 0.62, 5.778], [8.786, 10.09, 6.215], [10.161, 9.784, 11.866], [5.02, 8.52, 10.092], [3.815, 9.161, 12.11], [1.553, 7.498, 8.719], [9.752, 8.802, 5.952], [9.444, 0.815, 5.363], [1.853, 4.984, 5.386], [2.537, 3.737, 11.254], [0.037, 5.053, 10.08], [5.243, 9.643, 12.741], [1.033, 0.056, 11.588], [2.47, 2.185, 11.74], [6.588, 1.613, 11.036], [9.16, 4.922, 10.96], [0.121, 3.906, 8.956], [8.699, 10.322, 7.83], [7.48, 8.485, 9.279], [8.725, 4.089, 13.539], [3.243, 4.492, 12.498], [0.388, 6.538, 9.45], [1.372, 1.708, 9.488], [2.088, 3.343, 7.32], [1.19, 4.597, 11.143], [8.276, 9.927, 9.356], [4.59, 3.118, 9.034], [7.43, 2.899, 11.68], [5.452, 2.377, 10.189], [5.295, 6.881, 6.351], [8.65, 2.275, 19.629], [7.915, 0.608, 23.992], [7.586, 9.358, 22.179], [5.307, 5.791, 19.818], [5.893, 3.401, 16.072], [6.244, 7.541, 20.35], [10.355, 0.613, 23.941], [5.058, 9.364, 21.983], [6.94, 9.813, 18.318], [3.374, 5.004, 17.332], [1.224, 4.108, 22.468], [2.664, 4.107, 23.994], [5.105, 7.613, 23.941], [9.06, 5.858, 23.568], [1.51, 0.342, 15.843], [7.914, 4.108, 23.996], [2.337, 2.358, 22.18], [0.06, 2.361, 19.817], [8.174, 9.541, 16.89], [4.072, 9.198, 19.195], [7.879, 3.821, 18.666], [6.15, 0.83, 20.392], [2.665, 0.607, 23.994], [9.707, 5.762, 15.389], [1.896, 8.192, 16.066], [6.188, 2.791, 18.054], [7.587, 2.36, 22.181], [3.809, 5.858, 23.569], [3.81, 9.357, 23.568], [6.474, 4.11, 22.469], [8.775, 8.261, 19.688], [0.438, 5.73, 19.484], [0.187, 9.247, 19.654], [2.337, 9.358, 22.179], [1.054, 4.03, 20.352], [4.074, 6.688, 18.313], [0.792, 0.551, 20.28], [8.906, 5.441, 19.717], [1.08, 7.544, 20.205], [6.39, 4.054, 20.35], [5.065, 8.12, 16.067], [5.458, 5.508, 16.401], [5.057, 2.448, 19.798], [1.223, 0.608, 22.468], [9.06, 2.359, 23.569], [10.355, 4.114, 23.938], [10.309, 2.365, 21.984], [3.837, 3.017, 16.62], [7.915, 7.608, 23.993], [1.224, 7.608, 22.466], [9.06, 9.358, 23.568], [2.664, 7.607, 23.992], [10.308, 9.367, 21.982], [10.308, 5.867, 21.982], [5.817, 9.448, 19.859], [4.194, 10.244, 16.558], [7.033, 5.663, 12.247], [3.471, 8.472, 17.514], [2.337, 5.857, 22.179], [2.932, 1.305, 17.19], [6.474, 7.608, 22.468], [9.829, 6.822, 17.934], [6.474, 0.608, 22.467], [6.864, 5.717, 18.553], [7.587, 5.857, 22.182], [10.356, 7.613, 23.939], [4.063, 4.267, 19.181], [3.81, 2.357, 23.57], [5.059, 2.364, 21.985], [5.104, 4.112, 23.941], [5.105, 0.61, 23.94], [5.058, 5.867, 21.984], [8.235, 0.913, 16.132], [9.976, 3.801, 18.126], [3.986, 5.099, 13.9], [0.835, 9.445, 16.41], [6.265, 1.783, 15.059], [1.626, 5.428, 17.936], [0.042, 3.222, 15.85], [4.743, 6.561, 13.346], [6.535, 9.981, 15.613], [9.808, 9.316, 13.886], [9.79, 9.143, 15.267], [4.689, 9.827, 14.247], [3.564, 1.46, 18.994], [6.961, 6.803, 14.633], [8.364, 6.89, 18.732], [7.857, 4.005, 16.43], [9.206, 4.292, 15.214], [7.034, 0.807, 15.536], [9.956, 9.736, 17.781], [1.776, 9.554, 18.104], [5.105, 9.624, 15.537], [7.47, 7.513, 17.017], [5.213, 4.016, 14.221], [0.223, 3.108, 17.185]]}, "structure_after_r2SCAN": {"cell_angstrom": [10.5, 10.5, 29.0], "elements": "O Si O Si O O O Si Si Si Si O O O O O O O Si O O O O O O O O Si Si O O O Si Si Si Si O O O O O Si O Si Si O O Si O O O Si Si Si O O Si O O O O O O O O O O Si Si O O Si O O O Hf Hf O O O O Hf Hf O O Hf O O O Hf Hf O Hf O O O O O O Hf Hf Hf O Hf Hf O O O O O O O O O Hf Hf Hf O O O O Hf Hf O O O Hf O O Hf O Hf Hf O Hf O O O O Hf O O O O O O V V O O O O O B O O O O V O V B O O B O O B", "tags": "000111001000100001110011001000101100001100001110000111111100111110111110122111221122221221111121112222111211111111122221222222111121212122122222111111111111111111111111", "positions_angstrom": [[5.39, 8.342, 5.637], [2.246, 3.444, 5.721], [2.34, 6.485, 7.705], [3.596, 9.063, 10.553], [3.45, 5.309, 15.265], [6.002, 0.56, 12.016], [1.194, 2.421, 5.004], [0.856, 8.887, 6.22], [8.191, 4.374, 11.965], [4.861, 2.137, 6.336], [2.404, 6.354, 6.076], [0.125, 1.775, 7.329], [9.542, 9.486, 10.362], [1.341, 10.381, 5.782], [5.27, 7.155, 7.953], [6.27, 3.005, 6.348], [5.158, 4.375, 8.196], [3.39, 3.732, 9.87], [2.116, 1.022, 10.72], [6.54, 8.439, 12.41], [3.773, 2.955, 5.429], [7.704, 4.504, 8.232], [9.526, 10.214, 13.137], [1.813, 2.47, 17.58], [3.962, 6.274, 5.708], [1.108, 8.76, 7.817], [2.438, 8.091, 9.969], [6.443, 4.4, 7.2], [5.823, 9.786, 6.251], [7.312, 9.922, 5.662], [7.642, 0.7, 10.047], [1.628, 7.661, 5.481], [6.845, 7.059, 15.932], [6.586, 6.922, 12.987], [0.986, 2.712, 8.309], [5.941, 8.342, 8.808], [6.418, 5.698, 6.208], [5.719, 9.681, 7.88], [3.302, 0.102, 10.127], [10.783, 8.408, 12.749], [4.353, 1.982, 7.887], [0.433, 1.247, 5.825], [5.031, 0.62, 5.778], [8.786, 10.09, 6.215], [10.306, 9.674, 11.746], [5.021, 8.502, 10.09], [3.929, 9.196, 12.141], [1.553, 7.498, 8.719], [9.752, 8.802, 5.952], [9.444, 0.815, 5.363], [1.853, 4.984, 5.386], [2.632, 3.756, 11.283], [0.129, 5.057, 10.068], [5.423, 9.658, 12.642], [1.098, 0.068, 11.501], [2.502, 2.207, 11.764], [6.699, 1.641, 10.975], [9.262, 4.944, 10.924], [0.121, 3.906, 8.956], [8.699, 10.322, 7.83], [7.476, 8.49, 9.291], [8.952, 4.095, 13.434], [3.423, 4.49, 12.496], [0.42, 6.551, 9.46], [1.446, 1.735, 9.474], [2.088, 3.343, 7.32], [1.293, 4.628, 11.141], [8.319, 9.9, 9.342], [4.633, 3.109, 9.023], [7.539, 2.907, 11.648], [5.56, 2.394, 10.138], [5.295, 6.881, 6.351], [9.424, 2.515, 19.453], [8.761, 0.848, 23.8], [8.433, 9.598, 21.987], [6.079, 6.001, 19.644], [6.504, 3.516, 15.906], [7.102, 7.736, 20.138], [11.202, 0.853, 23.749], [5.904, 9.605, 21.79], [7.724, 10.0, 18.093], [4.077, 5.139, 17.272], [2.07, 4.348, 22.275], [3.51, 4.347, 23.802], [5.951, 7.853, 23.749], [9.907, 6.099, 23.375], [2.206, 0.472, 15.653], [8.761, 4.348, 23.804], [3.184, 2.598, 21.988], [0.829, 2.62, 19.616], [8.886, 9.663, 16.613], [4.87, 9.385, 19.095], [8.618, 4.042, 18.464], [6.971, 1.036, 20.207], [3.511, 0.848, 23.802], [10.197, 5.88, 15.032], [2.602, 8.315, 16.044], [6.93, 2.96, 17.893], [8.433, 2.6, 21.988], [4.655, 6.098, 23.376], [4.656, 9.597, 23.375], [7.32, 4.35, 22.277], [9.559, 8.497, 19.569], [1.121, 6.01, 19.346], [0.929, 9.496, 19.47], [3.183, 9.598, 21.987], [1.798, 4.291, 20.17], [4.798, 6.851, 18.22], [1.543, 0.805, 20.088], [9.602, 5.657, 19.566], [1.869, 7.814, 20.013], [7.18, 4.263, 20.171], [5.68, 8.255, 16.018], [6.074, 5.637, 16.26], [5.835, 2.635, 19.623], [2.07, 0.849, 22.276], [9.907, 2.599, 23.377], [11.202, 4.354, 23.746], [11.156, 2.606, 21.791], [4.536, 3.125, 16.575], [8.762, 7.848, 23.801], [2.071, 7.849, 22.274], [9.906, 9.598, 23.376], [3.511, 7.847, 23.8], [11.155, 9.608, 21.79], [11.154, 6.107, 21.79], [6.651, 9.654, 19.662], [4.887, 10.407, 16.495], [7.164, 5.654, 12.16], [4.162, 8.64, 17.466], [3.183, 6.097, 21.987], [3.602, 1.409, 17.14], [7.32, 7.849, 22.276], [10.523, 7.041, 17.766], [7.32, 0.848, 22.275], [7.572, 5.904, 18.33], [8.434, 6.098, 21.989], [11.202, 7.854, 23.746], [4.828, 4.437, 19.087], [4.656, 2.598, 23.377], [5.906, 2.604, 21.793], [5.951, 4.353, 23.748], [5.952, 0.85, 23.748], [5.904, 6.107, 21.792], [8.894, 0.988, 15.774], [10.699, 4.053, 17.909], [4.307, 5.104, 13.831], [1.53, 9.598, 16.249], [6.856, 1.904, 14.893], [2.37, 5.689, 17.868], [0.635, 3.394, 15.634], [5.011, 6.611, 13.343], [7.128, 10.081, 15.395], [10.266, 9.201, 13.766], [10.498, 9.137, 15.126], [5.112, 9.844, 14.205], [4.291, 1.641, 18.921], [7.386, 6.966, 14.409], [9.049, 7.13, 18.604], [8.488, 4.162, 16.246], [9.745, 4.386, 14.972], [7.641, 0.897, 15.279], [10.666, 9.913, 17.576], [2.523, 9.876, 17.96], [5.7, 9.735, 15.436], [8.139, 7.669, 16.765], [5.586, 4.073, 14.115], [0.902, 3.331, 16.958]]}, "run_times": ["melt and quench of 2 cells with the learned potential PET-MAD, 64 runs (168 atoms): 3,073 to 8,856 s each on 4 vCPUs (AMD EPYC, Intel Xeon).", "r²SCAN relaxation, 128 runs (168 atoms): 133 to 904 s each on 16 vCPUs (AMD EPYC, Intel Xeon).", "HSE06 single point, 4 runs (168 atoms): 426 to 1,150 s each on 16 vCPUs (AMD EPYC, Intel Xeon)."]}